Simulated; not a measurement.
{"formula": "Cs6HBr2Cl3", "space_group": "C2/m", "property": "relaxed structure and formation energy", "method": {"name": "r²SCAN+rVV10", "program": "dft"}, "notes": ["A learned potential took the relaxation's first steps, and DFT finished it. No distortion of lower symmetry was looked for, except any that an order of spins or orbitals brings, so the crystal may be unstable against one.", "The hull is built from a list of measured and predicted phases of these elements, in the same method. Most of those were relaxed by a learned potential and then loosely by DFT, which in a few left the potential's cell as it was.", "A label such as Cs1 counts that element's sites, in the structure's order.", "The formation energy is relative to bcc Cs, H₂ molecules, solid Br₂ and Cl₂ molecules.", "Our list of phases has no other structure of this formula, so none was compared.", "The gap in r²SCAN+rVV10 is typically 20 to 30% too narrow, by our tests."], "structure": {"cell": {"a": 21.428, "b": 4.926, "c": 9.868, "beta": 103.26}, "sites": [["Cs", "4i", 0.1604, 0, 0.0722], ["Cs", "4i", 0.1642, 0, 0.5929], ["Cs", "4i", 0.4955, 0, 0.2362], ["H", "2a", 0, 0, 0], ["Br", "4i", 0.3351, 0, 0.6671], ["Cl", "2c", 0, 0, 0.5], ["Cl", "4i", 0.3297, 0, 0.162]], "relaxed_in": "r²SCAN+rVV10", "before_relaxation": {"source": "a calculated one from the Alexandria database", "space_group": "C2/m", "cell": {"a": 21.931, "b": 5.032, "c": 10.096, "beta": 103.26}, "sites": [["Cs", "4i", 0.1616, 0, 0.0721], ["Cs", "4i", 0.1638, 0, 0.5904], ["Cs", "4i", 0.497, 0, 0.2376], ["H", "2a", 0, 0, 0], ["Br", "4i", 0.3346, 0, 0.6692], ["Cl", "2c", 0, 0, 0.5], ["Cl", "4i", 0.3326, 0, 0.1643]]}}, "values": {"formation_energy_eV_per_atom": -1.858, "energy_above_hull_meV_per_atom": 49, "cohesive_energy_eV_per_atom": 3.02, "band_gap_eV": 3.55, "gap_is_direct": false, "least_direct_gap_eV": 3.63, "density_g_per_cm3": 3.49, "volume_Å3_per_atom": 42.25, "magnetic_order": "none", "dimensions_of_bonding": 3, "is_polar": false, "nearest_neighbours_Å": {"Cs–H": 3.35, "Cs–Cl": 3.42, "Cs–Br": 3.54}, "neighbours": {"Cs1": "1 H at 3.35 Å, 3 Cl (2 at 3.42 and 1 at 3.53 Å) and 2 Br at 3.55 Å [CsHCl₃Br₂ octahedron, uneven bonds, angles 87 to 94°]", "Cs2": "3 Cl at 3.43 Å and 3 Br (2 at 3.56 and 1 at 3.57 Å) [CsCl₃Br₃ octahedron]", "Cs3": "2 H at 3.41 Å, 3 Cl (1 at 3.46 and 2 at 3.57 Å) and 1 Br at 3.54 Å [CsH₂Cl₃Br octahedron, uneven bonds]", "H": "6 Cs (2 at 3.35 and 4 at 3.41 Å)", "Br": "6 Cs at 3.54 to 3.57 Å", "Cl1": "6 Cs (2 at 3.43 and 4 at 3.57 Å)", "Cl2": "6 Cs at 3.42 to 3.53 Å"}, "lowest_mixture_of_other_formulas": [{"formula": "CsCl", "space_group": "Pm-3m", "share_of_atoms": 0.5, "formation_energy_eV_per_atom": -2.341, "structure_is_from": "the Materials Project"}, {"formula": "CsBr", "space_group": "Pm-3m", "share_of_atoms": 0.333, "formation_energy_eV_per_atom": -2.06, "structure_is_from": "the Materials Project"}, {"formula": "CsH", "space_group": "Pm-3m", "share_of_atoms": 0.167, "formation_energy_eV_per_atom": -0.3, "structure_is_from": "the Materials Project"}], "energy_above_that_mixture_meV_per_atom": 49}, "notes_on_the_results": {"notes": ["The CsH in the mixture lies 7 meV per atom below a measured form, which is in space group Fm-3m (COD 9008622).", "No moments survive from a start with parallel spins.", "The band gap is indirect, from the zone-boundary point k = (0.5, 0.5, −0.5) to Γ. The least direct gap lies at the zone-boundary point k = (0.5, 0.5, 0). Here k is in the reciprocal axes of the conventional cell."], "on_the_method": {"known_error": "On compounds with a large volume per atom in our tests, it missed measured formation enthalpies by 0.06 eV per atom and volumes by 1.7% on average. Its competing phases and elements may have used any of our builds. Put on one zero, their energies agreed within 0.13 meV per atom in nine of ten, but about one magnetic run in fifty ended in another state."}}, "run_times": {"relaxation_and_ground_state": ["The learned potential PET-MAD, first guess at the structure, which DFT may not use (12 atoms): 12 s on 4 vCPUs (AMD EPYC).", "r²SCAN+rVV10 single point (12 atoms, 24 k-points, spin-polarised): 30 s on 4 vCPUs (Intel Xeon).", "r²SCAN+rVV10 relaxation, 2 runs (12 atoms): 9 s (24 k-points, 5 steps) and 14 s (96 k-points, 2 steps) on 16 vCPUs (Intel Xeon).", "r²SCAN+rVV10 single point with band energies, 2 runs (12 atoms, 25 k-points): 14 s (bands at 60 k-points) and 16 s (bands at 49 k-points) on 16 vCPUs (Intel Xeon).", "Together these used 17 vCPU-minutes."]}}